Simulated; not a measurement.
{"formula": "GdNi2O4", "space_group": "C2/c", "property": "orbital make-up of the electronic states", "method": {"name": "r²SCAN+U (U = 2.4 eV on Ni), with Löwdin's projections of the states", "program": "our DFT code", "known_error": "In our tests on eleven compounds of Cr to Ni, VASP's U, which acts on other orbitals than our DFT code's, gave the d states 1 to 9 points more of the valence edge, in one made the lowest empty state another band's, and moved the d states' centre up by up to 0.4 eV and the anion's p down by up to 0.6 in the five where those were compared, while another choice of orbitals often changes a share by 10 to 60% of itself."}, "notes": ["Our DFT code projects the states on free atoms' orbitals, made orthogonal by Löwdin's method, and our own script averages over energy, so counts and shares are approximate.", "A shell's centre is the mean energy of the middle 80% of its filled states, over all its element's atoms, and its marks are the means around their 10% and 90% points. Its count includes its share of the bonds, so a formally empty shell has one too.", "What a shell has below the lowest energy that is counted, as in the 2s bands of N, O and F, is left out, so its count can be short.", "r²SCAN puts Gd's filled 4f states about 3 eV too high, and its empty ones too low.", "Energies are from the valence-band top, and states are counted down to −12 eV. A shell may have gaps between its marks, so its centre is a mean and needn't be a level. Weight in a distant band can pull a mark far out, and the centre too.", "The U lowers the filled states of the shell that it acts on and raises the empty ones, so these figures depend on its size.", "The shares of the highest filled and the lowest empty state are means over any states that are degenerate with them. Those within 0.3 eV can differ, since a flatter band nearby can outweigh that state.", "The rest of the states lies in shells that aren't named, such as most elements' outer s, or in no orbital, as between the atoms. Most metals' empty p shells aren't projected on, so their neighbours' counts and shares take in part of that weight.", "The d shell of Gd is wide enough to take in part of the neighbours' states, so its weight in the filled states can be too high.", "These states are calculated without spin–orbit coupling, which would split Gd 4f.", "The remaining notes are on the crystal's structure and ground state.", "In our tests on oxides, the gap in r²SCAN with a U missed measured ones by 0.5 eV on average, and was about as often too wide as too narrow.", "r²SCAN+U can choose the wrong magnetic order, or give one to a crystal that really has none.", "With a U, an order of the d orbitals can distort a crystal far more than it really does."], "caution": "The crystal's structure or ground state is in some doubt; see the notes after the results.", "values": {"filled_shells": {"Gd 5d": {"electrons_per_atom": 1.2, "centre_eV": -3.42, "lower_mark_eV": -5.8, "upper_mark_eV": -1.3}, "Gd 4f": {"electrons_per_atom": 7.1, "centre_eV": -2.81, "lower_mark_eV": -3.2, "upper_mark_eV": -2.2}, "Ni 3d": {"electrons_per_atom": 8.1, "centre_eV": -3.55, "lower_mark_eV": -5.8, "upper_mark_eV": -1.4}, "O 2p": {"electrons_per_atom": 5.0, "centre_eV": -2.95, "lower_mark_eV": -5.6, "upper_mark_eV": -1.0}}, "shares_within_0.3_eV_of_the_valence_band_top_percent": {"O 2p": 64, "Ni 3d": 29, "Gd 5d": 3, "Gd 4f": 1, "the rest": 4}, "shares_within_0.3_eV_of_the_conduction_band_bottom_percent": {"Ni 3d": 76, "O 2p": 20, "Gd 5d": 2, "the rest": 2}, "shares_of_the_highest_filled_state_percent": {"O 2p": 66, "Ni 3d": 27, "Gd 5d": 2, "Gd 4f": 1, "the rest": 3}, "shares_of_the_lowest_empty_state_percent": {"Ni 3d": 77, "O 2p": 18, "Gd 5d": 3, "the rest": 2}}, "structure": {"cell": {"a": 7.392, "b": 9.71, "c": 5.692, "beta": 130.28}, "sites": [["Gd", "4e", 0, 0.372, 0.25], ["Ni", "4a", 0, 0, 0], ["Ni", "4c", 0.25, 0.25, 0], ["O", "8f", 0.109, 0.1813, 0.5893], ["O", "8f", 0.2043, 0.4356, 0.7901]], "relaxed_in": "r²SCAN+U (U = 2.4 eV on Ni)", "starting_structure": "a guess, made by putting other elements into another crystal's structure, and relaxing or resizing it with learned potentials"}, "ground_state": {"method": "r²SCAN+U", "program": "our DFT code", "energy_above_hull_meV_per_atom": 118, "magnetic_order": "antiferromagnetic"}, "notes_on_the_results": {"notes": ["The remaining notes are on the crystal's structure and ground state.", "The crystal's relaxation began in space group I4_1/a with 14 atoms in the primitive cell, and didn't keep that symmetry.", "The electrons with a U may settle in several states, and this is the lowest that a search found in this cell."]}, "run_times": {"this_property": ["Our DFT code, r²SCAN+U single point with density of states (14 atoms, 5×5×5 k-mesh, 12×12×12 k-mesh for the density of states, spin-polarised): 8.1 min on 16 vCPUs (AMD EPYC)."]}}